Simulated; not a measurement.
{"formula": "Sc3AuGa5", "space_group": "P-62m", "property": "surface energy and work function", "of": {"face": "(1 0 -1 0)", "terminations": ["half a plane of ScAuGa, with Ga at 1.47 Å beneath it as cut", "half a plane of ScAuGa, with Ga at 1.47 Å beneath it as cut"]}, "method": {"name": "r²SCAN on a slab", "program": "dft", "known_error": "In our r²SCAN tests, work functions were 0.2 eV too low on average and up to 0.7 (37 faces of 16 crystals), and five elements' mean surface energies within 21% of measurement; compounds' are untested."}, "notes": ["The surface stress is rough: in our test on one face of a metal, it went from 0.8 to 1.9 N/m with the mesh and the thickness.", "The cut leaves half of one plane on each side, and a face that ends in a whole plane can have very different values.", "The cut breaks 21.8 Sc–Ga (2.87 to 3.22 Å), 10.9 Ga–Ga (2.54 to 2.94 Å), 7.3 Au–Ga (2.67 Å), 7.3 Sc–Au (2.83 Å) and 7.3 Sc–Sc (3.46 Å) bonds per nm², for the two new faces together.", "The slab's two sides end in the same planes, but their atoms may lie differently, so its energy and stress are their means, and any pair of numbers has one for each.", "The slab is bare and stoichiometric. A learned potential (PET-OMat) chose its cut and starting positions, from which r²SCAN relaxed it, with its middle held. A reconstruction may have been missed, and no other thickness was tried.", "The values leave out spin–orbit coupling."], "values": {"mean_surface_energy_J_per_m2": 1.28, "work_function_eV": [4.07, 4.07], "mean_tensile_surface_stress_averaged_over_directions_N_per_m": 2.0, "outer_atoms_move_out_from_slab_middle_A": [{"Ga": 0.2, "Sc": -0.21, "Au": -0.25}, {"Ga": 0.2, "Sc": -0.21, "Au": -0.25}]}, "structure": {"cell": {"a": 6.688, "c": 4.119}, "sites": [["Sc", "3f", 0.4234, 0, 0], ["Au", "1a", 0, 0, 0], ["Ga", "2d", "1/3", "2/3", 0.5], ["Ga", "3g", 0.7459, 0, 0.5]], "relaxed_in": "r²SCAN", "starting_structure": "a guess, made by putting other elements into another crystal's structure, and relaxing or resizing it with learned potentials", "slab": {"atoms": 54, "thickness_A": 17.4, "surface_cell": {"a": 4.12, "b": 13.38, "gamma": 90.0}}}, "ground_state": {"method": "r²SCAN", "program": "dft", "energy_above_hull_meV_per_atom": 7, "magnetic_order": "none"}, "notes_on_the_results": {"notes": ["Another cut of this face gives 1.29 J/m², as the mean of its two sides.", "Another cut of this face gives 1.3 J/m²."]}, "run_times": {"this_property": ["The learned potential PET-OMat, first guess at the structure, which DFT may not use (9 atoms): 8 s on 4 vCPUs (AMD EPYC).", "The learned potential PET-OMat, screening and relaxations of candidate slabs, 3 runs (at most 112 atoms): from 20 s (1 face) to 6.4 min (11 faces) on 16 vCPUs (AMD EPYC), summing to 7.5 min.", "r²SCAN relaxation in a fixed cell, 5 runs (cell with vacuum): from 18 s (27 atoms, 36 k-points, 4 steps) to 1.9 min (54 atoms, 27 k-points, 5 steps) on 16 vCPUs, summing to 5.0 min.", "r²SCAN single point, 6 runs: from 43 s (27 atoms, 81 k-points, cell with vacuum) to 2.4 min (54 atoms, 70 k-points, cell with vacuum) on 16 vCPUs, summing to 7.7 min.", "r²SCAN single point, 3 runs (9 atoms): from 31 s (1,296 k-points) to 1.8 min (1,512 k-points) on 4 vCPUs (AMD EPYC), summing to 3.7 min.", "Together these used 5.6 vCPU-hours.", "These runs were for 5 cuts of its faces together."]}}